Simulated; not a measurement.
{"formula": "AgBr", "space_group": "Fm-3m", "property": "the electronic and static permittivities, Born charges and optical vibrations at Γ", "method": {"name": "the dielectric response, starting from the crystal as relaxed in revPBE+D3", "program": "our DFT code", "run_in": "revPBE+D3", "as_run": ["Our DFT code calculated the response to a field and the vibrations at Γ by perturbation theory in revPBE+D3, for the relaxed crystal."], "by_quantity": ["birefringence: revPBE+D3, of the electrons alone, at long wavelengths; in size", "refractive index: revPBE+D3, of the electrons alone, at long wavelengths"], "in_general": "Perturbation theory gives the electronic permittivity and, except in most magnets, the Born charges. Where it can't take the ground state's functional, another stands in. Harmonic vibrations give the ions' part. Against measurements, r²SCAN's electronic permittivity was typically 5% off (HSE06's 2%), at worst 31% high or 66% low, and the top frequency 3%. Across 120 crystals, r²SCAN's static permittivity was typically 4% off below 20, and 21% above. Our DFT code gives the electrons' response and force constants. A repeat uses VASP. Our own scripts take slopes where runs give only forces or Berry phases, impose symmetry and sum rules, find the modes, and apply Gonze and Lee's formulas."}, "notes": ["Our DFT code calculated the response to a field and the vibrations at Γ by perturbation theory in revPBE+D3, for the relaxed crystal."], "values": {"electronic_permittivity": 6.02, "static_permittivity": 11.9, "refractive_index": 2.454, "birefringence": 0, "lowest_optical_vibration_at_Γ_in_cm⁻¹": 94, "highest_vibration_at_Γ_without_the_longitudinal_shift_in_cm⁻¹": 94, "highest_vibration_at_Γ_with_the_longitudinal_shift_in_cm⁻¹": 132}, "structure": {"cell": {"a": 5.713}, "sites": [["Ag", "4a", 0, 0, 0], ["Br", "4b", 0.5, 0.5, 0.5]], "relaxed_in": "revPBE+D3", "starting_structure": "a measured one from the Crystallography Open Database"}, "notes_on_the_results": {"notes": ["Electronic permittivity ε∞, with the ions held: 6.02. Well below the gap and above the vibrations, the mean gives a refractive index of 2.454.", "Born charges in e, as means over directions: Ag +1.51, Br −1.51.", "Static permittivity, with the ions free and the cell held: 11.9. The ions' part comes from the vibration at 94 cm⁻¹, whose kinetic energy is 57% Br and 43% Ag.", "Optical vibrations at Γ, without the longitudinal shift, in cm⁻¹: 94* (×3). Those marked * are infrared-active. With the field that a long polar wave brings, the highest frequency in any direction is 132 cm⁻¹."]}, "run_times": {"this_calculation": ["Our DFT code, revPBE+D3 DFPT Γ-point phonons, permittivity and Born charges with their ground state (2 atoms, 7×7×7 k-mesh, 8×8×8 k-mesh for the field's response in a reduced basis): 11 s on 4 vCPUs (Intel Xeon)."]}}